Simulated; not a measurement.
{"formula": "Sc6MgPd5", "space_group": "Immm", "property": "Bader charges", "method": {"name": "r²SCAN, with Bader's analysis of the density", "program": "our DFT code", "known_error": "In our tests on over 100 crystals, our DFT code's and VASP's mean charges of an element differed by 0.01 e in the median, and by about 0.3 e at most, in perchlorates, where our DFT code's match a calculation with all the electrons."}, "notes": ["Sites are numbered by element in the order of the structure's list, and are given only where an element's atoms differ by 0.05 e or more.", "A Bader charge is not an oxidation state: in a salt it's usually smaller, and in an alloy it also counts how the atoms share the space.", "Our own script averages the atoms' charges, and gives any maximum of the density on a bond between two like atoms of a non-metal or metalloid to those atoms.", "Electrons between the atoms, as in an electride, count as an atom's unless the density has a maximum there."], "structure": {"cell": {"a": 4.69, "b": 6.71, "c": 14.088}, "sites": [["Sc", "4g", 0, 0.2653, 0], ["Sc", "8l", 0, 0.2424, 0.3283], ["Mg", "2b", 0, 0.5, 0.5], ["Pd", "2c", 0.5, 0.5, 0], ["Pd", "4i", 0, 0, 0.1541], ["Pd", "4j", 0.5, 0, 0.3274]], "relaxed_in": "r²SCAN", "starting_structure": "a calculated one from the Alexandria database"}, "values": {"mean_charges_e": {"Sc": 1.52, "Mg": 1.23, "Pd": -2.08}, "charges_of_unlike_sites_e": {"Pd1": -2.37, "Pd2": -2.31, "Pd3": -1.69}, "mean_basin_volumes_Å3": {"Sc": 11.6, "Mg": 8.0, "Pd": 28.8}}, "ground_state": {"method": "r²SCAN", "program": "our DFT code", "energy_above_hull_meV_per_atom": 23, "magnetic_order": "none"}, "run_times": {"this_property": ["Our DFT code, r²SCAN single point with Bader charges (12 atoms, 432 k-points): 16 s on 16 vCPUs (AMD EPYC)."]}}